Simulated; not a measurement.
{"material": "amorphous SiO₂/largely crystalline HfO₂ with an oxide layer of 50% Cs and 50% Nb", "family": "dipole layers between amorphous silica and largely crystalline hafnia", "design": {"dopant": "Cs", "codopant": "Nb", "share": 50}, "added_cations_1e14_per_cm2": {"Cs": 3.63, "Nb": 3.63}, "method": "Learned potentials made this structure. NEP89 quenched the two films, and PET-MAD relaxed them, and then, with every mass set to 25 u, melted the middle of the stack at 5000 K, held it at 3200 K for 4.5 ps, cooled it to 1400 K in 9 ps and then to 100 K, and relaxed it. r²SCAN at 500 eV (PAW, Γ point, dipole correction) then relaxed it for up to 12 steps, towards 0.12 eV/Å. Atoms tagged 0 stayed where the potentials put them, and those tagged 2 moved as one body. The undoped stacks' and crystalline oxides' values were calculated beforehand in the DFT code, with the same PAW files. A threshold shift is the vacuum step of a blank, which is the same stack with a layer of HfO₂, less this stack's.", "check_against_measurements": "This method missed its check: for six elements, differences between mean shifts were 0.32 V off, where 0.25 was allowed and predicting no change gives 0.44. That supports a large change's direction, and not its size. The other quantities are unchecked. No measured shift was compared for Cs. No measured shift was compared for Nb.", "limits": "There is no silicon channel, gate metal or fixed charge, and the layer was put at the interface by hand. The potentials have no explicit long-range electrostatics. PET-MAD's energies favour large dipoles more than r²SCAN's do, so it probably exaggerates differences between layers. The slab's free faces can set its gap. The melt's height is fixed by an assumed volume for each oxide, which the added thickness mostly repeats.", "note": "This is one small glass. Its step scatters from glass to glass by 0.6 to 1.2 V, depending on the layer, so only the mean of many is a prediction. A state's shares are as the DFT code divides it among the atoms, and another division would give other shares.", "zero_of_the_shifts": "The blank only adds HfO₂ to HfO₂, which should shift nothing, yet its vacuum step lies 0.26 ± 0.05 V from that of the stack with no layer, for an unknown cause. So the zero of these shifts is unsure by about that much, and those from the blank were mostly more negative than the measured ones.", "threshold_shift_of_all_cells_V": {"mean": -1.12, "standard_error": 0.103, "cells": 126, "mean_from_the_stack_with_no_layer": -0.86}, "r2SCAN": {"vacuum_step_hafnia_less_silica_eV": -1.368, "slab_gap_eV": 3.292, "highest_filled_state_shares": {"O": 0.94, "Si": 0.05, "Hf": 0.0, "Cs": 0.01, "Nb": 0.0}, "lowest_empty_state_shares": {"O": 0.32, "Si": 0.01, "Hf": 0.05, "Cs": 0.01, "Nb": 0.62}, "threshold_shift_V": -0.49, "largest_force_left_eV_per_angstrom": 0.091, "dopants": {"Cs": {"effective_coordination_number": 6.29, "oxygen_bond_angstrom": 3.138, "share_of_its_oxygens_on_Si": 0.47, "share_of_its_oxygens_on_Hf": 0.32}, "Nb": {"effective_coordination_number": 4.29, "oxygen_bond_angstrom": 1.903, "share_of_its_oxygens_on_Si": 0.18, "share_of_its_oxygens_on_Hf": 0.53}}, "Si_O_Si_bridges": 46, "oxygens_on_one_Si": 4, "O_O_bonds": 0}, "structure_from_the_learned_potentials": {"cell_angstrom": [10.5, 10.5, 30.0], "elements": "O O Si O Si O O O O O Si Si O O O O O O O Si O O Si O O O O O Si O O O O Si O Si O Si O O Si O O O Si O O O Si O Si Si Si Si Si O O O O O O O O O Si Si Si Si O Si O Si Hf O O O Hf Hf O O O O O O Hf Hf O O O O O O O O O O O O O O O Hf Hf O O Hf Hf O O Hf Hf O O O Hf O O Hf Hf Hf O Hf O O O O O Hf O O Hf Hf O Hf O O O O Hf Hf O O Hf Hf O O O O O Cs Cs O Nb Cs Cs O Nb O O O O O Nb Nb", "tags": "00010011011110000011101100110101000001010110010010111111110011111000000011221221212122212111122122222211211112222122112211212112221121111212111211111111111111111111", "positions_angstrom": [[3.497, 2.172, 6.103], [4.709, 10.22, 8.43], [0.591, 2.062, 8.465], [7.36, 2.509, 9.143], [2.102, 1.363, 6.113], [1.678, 7.81, 5.005], [0.598, 2.35, 10.041], [3.102, 2.886, 11.551], [9.574, 1.588, 8.121], [9.012, 0.8, 10.439], [6.689, 3.915, 9.562], [8.464, 5.736, 11.372], [5.391, 3.793, 10.506], [1.025, 2.388, 5.448], [9.637, 4.157, 6.196], [4.038, 8.484, 5.657], [7.383, 0.137, 8.072], [5.687, 0.768, 6.263], [5.135, 7.28, 10.357], [3.993, 4.31, 11.218], [9.576, 6.52, 10.448], [10.448, 8.305, 8.738], [4.501, 1.02, 9.328], [7.823, 4.619, 10.444], [1.365, 6.654, 7.386], [8.922, 6.267, 7.817], [7.702, 8.032, 9.548], [2.392, 7.707, 9.647], [2.509, 8.99, 5.763], [5.557, 2.194, 15.288], [2.26, 10.498, 5.238], [3.006, 0.938, 9.888], [4.19, 7.248, 8.034], [8.236, 1.189, 8.94], [9.948, 6.637, 5.47], [6.011, 10.142, 7.404], [7.526, 5.428, 5.776], [3.806, 6.822, 9.533], [5.747, 3.474, 6.178], [6.127, 9.211, 11.628], [4.978, 2.168, 6.718], [7.337, 6.846, 11.815], [9.801, 2.441, 12.428], [4.911, 2.234, 8.361], [9.001, 5.64, 6.325], [9.928, 3.824, 14.775], [5.216, 6.1, 6.138], [1.629, 1.094, 7.662], [10.306, 1.538, 11.208], [0.963, 3.523, 7.825], [6.582, 7.878, 10.79], [9.146, 7.308, 9.072], [5.431, 0.171, 11.903], [2.729, 1.298, 11.449], [9.126, 3.564, 13.412], [3.412, 5.307, 9.957], [4.011, 5.15, 12.524], [1.195, 0.815, 11.847], [6.573, 4.87, 8.231], [2.074, 9.091, 7.316], [6.269, 0.901, 13.023], [5.587, 0.98, 10.515], [7.504, 0.77, 15.324], [3.813, 0.321, 12.265], [6.778, 1.771, 14.28], [6.244, 4.941, 6.624], [4.938, 7.596, 6.666], [1.471, 7.997, 8.311], [6.199, 8.6, 6.938], [1.042, 6.544, 5.787], [1.518, 5.007, 5.503], [0.704, 3.779, 6.223], [10.047, 9.224, 20.739], [4.829, 2.76, 20.83], [6.398, 6.5, 23.18], [9.898, 3.977, 22.99], [6.425, 3.997, 20.845], [8.148, 5.385, 23.472], [8.144, 9.264, 24.925], [8.104, 5.166, 21.377], [6.398, 3.976, 22.988], [8.46, 3.931, 17.22], [2.898, 6.5, 23.181], [1.374, 7.827, 20.746], [4.647, 5.386, 23.472], [1.146, 0.138, 23.457], [8.151, 6.825, 24.992], [2.555, 8.247, 15.546], [9.897, 1.257, 23.172], [5.052, 2.118, 17.911], [1.741, 7.723, 17.961], [10.36, 2.319, 19.795], [4.688, 5.229, 21.334], [4.645, 9.265, 24.929], [4.648, 6.824, 24.995], [1.129, 4.819, 21.217], [6.395, 9.228, 22.976], [4.646, 4.011, 24.941], [9.898, 6.503, 23.17], [4.646, 1.569, 24.986], [9.898, 9.231, 22.974], [6.398, 7.975, 24.562], [4.82, 6.598, 19.443], [4.597, 0.024, 21.374], [2.898, 9.226, 22.975], [8.145, 6.276, 19.113], [9.741, 3.818, 20.915], [2.598, 2.382, 19.625], [8.176, 10.014, 21.232], [1.147, 5.385, 23.47], [9.898, 7.973, 24.557], [1.148, 4.012, 24.942], [1.147, 1.569, 24.988], [9.772, 5.012, 19.376], [2.898, 7.974, 24.562], [2.897, 1.252, 23.17], [7.874, 5.66, 14.869], [3.189, 9.146, 17.176], [9.898, 2.719, 24.57], [6.397, 2.718, 24.568], [0.066, 6.606, 15.135], [1.224, 1.02, 18.679], [8.146, 4.011, 24.944], [0.712, 5.472, 17.442], [2.896, 3.976, 22.987], [2.858, 5.435, 15.576], [3.0, 10.206, 19.229], [4.646, 0.136, 23.456], [1.143, 6.824, 24.992], [6.397, 1.252, 23.174], [4.418, 1.222, 19.608], [3.028, 4.019, 20.787], [8.147, 1.569, 24.99], [2.814, 9.136, 20.943], [1.183, 10.418, 21.372], [6.315, 5.156, 19.188], [4.491, 8.018, 20.814], [1.146, 9.264, 24.928], [0.962, 6.336, 19.292], [8.147, 0.139, 23.457], [5.913, 10.433, 19.163], [6.778, 7.628, 19.788], [6.302, 9.321, 20.732], [2.897, 2.718, 24.566], [7.774, 1.125, 17.828], [9.615, 7.493, 19.799], [9.196, 4.984, 12.576], [7.622, 3.014, 13.687], [7.953, 2.916, 20.089], [5.279, 6.744, 14.541], [2.447, 2.629, 15.041], [10.388, 10.126, 19.054], [9.204, 5.381, 15.926], [1.579, 6.875, 12.495], [9.641, 9.472, 16.206], [2.05, 0.308, 17.009], [8.948, 2.481, 18.235], [8.514, 6.675, 17.273], [4.44, 7.639, 17.892], [4.966, 10.059, 16.526], [10.458, 1.92, 17.325], [2.957, 5.528, 19.438], [6.065, 0.993, 16.805], [1.682, 6.586, 16.183]]}, "structure_after_r2SCAN": {"cell_angstrom": [10.5, 10.5, 30.0], "elements": "O O Si O Si O O O O O Si Si O O O O O O O Si O O Si O O O O O Si O O O O Si O Si O Si O O Si O O O Si O O O Si O Si Si Si Si Si O O O O O O O O O Si Si Si Si O Si O Si Hf O O O Hf Hf O O O O O O Hf Hf O O O O O O O O O O O O O O O Hf Hf O O Hf Hf O O Hf Hf O O O Hf O O Hf Hf Hf O Hf O O O O O Hf O O Hf Hf O Hf O O O O Hf Hf O O Hf Hf O O O O O Cs Cs O Nb Cs Cs O Nb O O O O O Nb Nb", "tags": "00010011011110000011101100110101000001010110010010111111110011111000000011221221212122212111122122222211211112222122112211212112221121111212111211111111111111111111", "positions_angstrom": [[3.497, 2.172, 6.103], [4.709, 10.22, 8.43], [0.591, 2.062, 8.465], [7.37, 2.516, 9.119], [2.102, 1.363, 6.113], [1.678, 7.81, 5.005], [0.608, 2.374, 10.034], [3.109, 2.932, 11.552], [9.574, 1.588, 8.121], [9.021, 0.842, 10.458], [6.704, 3.913, 9.555], [8.449, 5.752, 11.37], [5.4, 3.765, 10.475], [1.025, 2.388, 5.448], [9.637, 4.157, 6.196], [4.038, 8.484, 5.657], [7.383, 0.137, 8.072], [5.687, 0.768, 6.263], [5.136, 7.353, 10.354], [4.047, 4.32, 11.223], [9.569, 6.508, 10.438], [10.448, 8.305, 8.738], [4.525, 1.02, 9.345], [7.822, 4.61, 10.466], [1.365, 6.654, 7.386], [8.922, 6.267, 7.817], [7.713, 8.057, 9.546], [2.388, 7.713, 9.649], [2.509, 8.99, 5.763], [5.763, 2.175, 15.447], [2.26, 10.498, 5.238], [3.035, 0.953, 9.92], [4.19, 7.248, 8.034], [8.236, 1.189, 8.94], [9.948, 6.637, 5.47], [6.011, 10.142, 7.404], [7.526, 5.428, 5.776], [3.811, 6.855, 9.545], [5.747, 3.474, 6.178], [6.163, 9.251, 11.662], [4.978, 2.168, 6.718], [7.331, 6.871, 11.797], [9.851, 2.531, 12.422], [4.911, 2.234, 8.361], [9.001, 5.64, 6.325], [10.021, 3.918, 14.781], [5.216, 6.1, 6.138], [1.629, 1.094, 7.662], [10.324, 1.586, 11.217], [0.963, 3.523, 7.825], [6.589, 7.927, 10.788], [9.149, 7.312, 9.069], [5.472, 0.22, 11.95], [2.752, 1.338, 11.474], [9.178, 3.62, 13.448], [3.445, 5.34, 9.994], [4.153, 5.148, 12.53], [1.211, 0.858, 11.853], [6.573, 4.87, 8.231], [2.074, 9.091, 7.316], [6.306, 0.925, 13.101], [5.618, 0.984, 10.531], [7.737, 0.777, 15.346], [3.853, 0.388, 12.304], [6.908, 1.754, 14.36], [6.244, 4.941, 6.624], [4.938, 7.596, 6.666], [1.471, 7.997, 8.311], [6.199, 8.6, 6.938], [1.042, 6.544, 5.787], [1.518, 5.007, 5.503], [0.704, 3.779, 6.223], [10.568, 9.259, 21.012], [5.354, 2.828, 21.035], [6.923, 6.535, 23.454], [10.423, 4.012, 23.264], [6.931, 4.072, 21.11], [8.673, 5.419, 23.746], [8.668, 9.298, 25.2], [8.635, 5.215, 21.631], [6.923, 4.01, 23.262], [8.873, 3.996, 17.405], [3.422, 6.534, 23.456], [1.928, 7.885, 20.965], [5.172, 5.42, 23.746], [1.671, 0.172, 23.732], [8.676, 6.86, 25.266], [2.94, 8.289, 15.783], [10.422, 1.291, 23.446], [5.452, 2.148, 18.104], [2.067, 7.814, 18.158], [10.793, 2.348, 20.081], [5.215, 5.286, 21.613], [5.17, 9.299, 25.204], [5.172, 6.859, 25.269], [1.637, 4.852, 21.494], [6.92, 9.263, 23.251], [5.17, 4.046, 25.215], [10.422, 6.537, 23.444], [5.17, 1.604, 25.261], [10.423, 9.266, 23.249], [6.923, 8.009, 24.837], [5.328, 6.681, 19.741], [5.102, 0.098, 21.64], [3.422, 9.26, 23.25], [8.658, 6.345, 19.395], [10.274, 3.899, 21.153], [3.073, 2.438, 19.938], [8.699, 10.054, 21.52], [1.671, 5.42, 23.745], [10.423, 8.007, 24.831], [1.673, 4.046, 25.217], [1.672, 1.603, 25.263], [10.295, 5.055, 19.574], [3.422, 8.009, 24.837], [3.421, 1.286, 23.445], [7.998, 5.812, 15.132], [3.548, 9.179, 17.43], [10.422, 2.753, 24.844], [6.922, 2.752, 24.843], [0.319, 6.638, 15.392], [1.674, 1.094, 18.997], [8.671, 4.045, 25.219], [1.428, 5.423, 17.698], [3.42, 4.01, 23.261], [3.079, 5.541, 15.476], [3.481, 10.277, 19.491], [5.17, 0.17, 23.73], [1.667, 6.858, 25.266], [6.922, 1.287, 23.448], [4.917, 1.271, 19.845], [3.542, 4.073, 21.059], [8.672, 1.604, 25.265], [3.343, 9.203, 21.213], [1.701, 10.464, 21.641], [6.824, 5.241, 19.468], [5.028, 8.085, 21.122], [1.671, 9.298, 25.203], [1.491, 6.394, 19.5], [8.672, 0.173, 23.731], [6.448, 10.524, 19.448], [7.286, 7.726, 20.005], [6.821, 9.394, 20.999], [3.422, 2.752, 24.84], [8.204, 1.239, 17.896], [10.129, 7.527, 20.09], [9.148, 5.051, 12.627], [7.697, 3.033, 13.751], [8.419, 3.007, 20.267], [5.429, 6.9, 14.424], [2.706, 2.697, 15.328], [10.842, 10.182, 19.334], [9.391, 5.437, 16.059], [1.552, 6.484, 12.594], [10.042, 9.614, 16.434], [2.43, 0.35, 17.295], [9.363, 2.563, 18.458], [9.006, 6.691, 17.534], [4.791, 7.716, 18.24], [5.362, 10.077, 16.8], [10.933, 2.047, 17.626], [3.475, 5.593, 19.737], [6.432, 1.042, 16.958], [2.005, 6.63, 16.337]]}, "run_times": ["melt and quench of 2 cells with the learned potential PET-MAD, 64 runs (164 atoms): 2,175 to 7,073 s each on 4 vCPUs (AMD EPYC, Intel Xeon).", "r²SCAN relaxation, 127 runs (164 atoms): 113 to 1,420 s each on 16 vCPUs (AMD EPYC, Intel Xeon).", "HSE06 single point, 4 runs (164 atoms): 481 to 994 s each on 16 vCPUs (AMD EPYC, Intel Xeon)."]}